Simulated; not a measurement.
{"formula": "Mn2CoSn", "space_group": "Imm2", "property": "Mössbauer parameters", "of": {"nucleus": "119Sn"}, "method": {"name": "r²SCAN", "program": "dft", "known_error": "In our tests its isomer shifts missed 27 measured ones by 0.12 mm/s on average, and its splittings were typically a quarter off, and too large for tin(II)."}, "notes": ["The parameters are for atoms at rest. The splitting has the sign of eQVzz, for the excited nucleus's tabulated quadrupole moment Q of −132 mb (Stone, IAEA, INDC(NDS)-0833, 2021).", "The hyperfine field rests on the calculated magnetic order, leaves out its orbital and dipolar parts, and isn't given as a value. At Sb in Pd₂MnSb it was 15% too large (Phys. Rev. C 13, OSTI 7362589).", "The isomer shift is against CaSnO₃ or SnO₂, from the density at the nucleus by a straight line that is fitted to measured shifts. How well it ranks similar crystals hasn't been tested.", "Spin–orbit coupling is left out, which can move the gradients at and beside Sn. In our tests it moved some heavy elements' by next to nothing, and Bi's in Bi₂Se₃ by over half.", "The gradients are those of the magnetic state, whose order, uneven filling of the orbitals or slight distortion can give a site a gradient or an asymmetry that the structure's symmetry forbids.", "The remaining notes are on the crystal's structure and ground state.", "r²SCAN puts the magnetic metals Cr, Fe and Co too low in energy beside many of their compounds, so one that has been made can seem unstable, most of all where that element is among its competing phases.", "r²SCAN can give a metal moments that are too large, or that the real one lacks, and can choose the wrong order.", "r²SCAN's large moments on Mn made several metals' volumes over 5% too large in our tests."], "caution": "The crystal's structure or ground state is in some doubt; see the notes after the results.", "values": {"sites": {"Sn": {"isomer_shift_mm_per_s": 1.45, "quadrupole_splitting_mm_per_s": 0.38, "Vzz_1e21_V_per_m2": -4.49, "asymmetry": 0.3, "Vzz_axis": "along b", "contact_hyperfine_field_T": null}}}, "structure": {"cell": {"a": 3.534, "b": 4.172, "c": 8.183}, "sites": [["Mn", "2a", 0, 0, 0], ["Mn", "2b", 0, 0.5, 0.2531], ["Co", "2a", 0, 0, 0.5149], ["Sn", "2b", 0, 0.5, 0.7606]], "relaxed_in": "r²SCAN", "starting_structure": "a calculated one from the Materials Project"}, "ground_state": {"method": "r²SCAN", "program": "dft", "energy_above_hull_meV_per_atom": 76, "magnetic_order": "antiferromagnetic"}, "notes_on_the_results": {"notes": ["At Sn the calculation gives a contact hyperfine field of size 22.5 T.", "By Löwdin's projections, Sn's valence shell holds 1.48 s and 3.48 p electrons, of which the p orbital along the axis of Vzz holds 1.21 electrons, and the two across it 1.14 each on average. These counts move charge from anions to cations, so they compare only between sites with like neighbours, and to about 0.03 electron. So small an imbalance says little about the gradient. In a few test crystals an s electron was worth about +3.6 mm/s of shift, and a p electron −0.4.", "The remaining notes are on the crystal's structure and ground state.", "The crystal's relaxation began in space group F-43m with 4 atoms in the primitive cell, and didn't keep that symmetry.", "Against the structure on which the magnetic orders were first compared, the lowest one's relaxation strains the crystal by up to 26.3% and shifts atoms by up to 0.05 Å."]}, "run_times": {"this_property": ["r²SCAN single point with electric field gradients, 2 runs (8 atoms, spin-polarised): 1.9 min (1,560 k-points) and 4.0 min (3,136 k-points) on 16 vCPUs.", "r²SCAN single point (8 atoms, 672 k-points, spin-polarised): 73 s on 16 vCPUs (AMD EPYC).", "Together these used 1.9 vCPU-hours."]}}